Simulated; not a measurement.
{"property": "energy of a planar fault", "host": "Ru", "host_structure": "fcc", "fault": "coherent twin boundary on (1 1 1)", "series": ["The coherent twin boundary on (1 1 1) in fcc crystals", "Planar faults in fcc Ru"], "definition": "The energy is the excess over the perfect crystal, for each unit of the fault's area. A negative energy means that the faulted crystal lies below the perfect one.", "method": "r²SCAN, with plane waves and PAW, in a periodic cell of 16 atoms with no vacuum, and two boundaries in its 35 Å. The stacking defines the structure, so none was searched for. The atoms and the cell relaxed along the normal, keeping the threefold symmetry. The plane waves faded out smoothly about a cutoff of 450 eV, with Gaussian smearing of 0.2 eV, and energies are taken to zero width. It was relaxed on 23×23×2 k-points, and its energy is on 41×41×3. The DFT code's search for lower electronic states ran on each final structure, and included magnetic ones. PBEsol, RPBE and LDA repeated it as single points on r²SCAN's structures, at 360, 360 and 360 eV. The structures were scaled by 0.996 for PBEsol, 1.012 for RPBE and 0.990 for LDA, which brings the pure host to that functional's own volume. There is no spin–orbit coupling, and no vibration or temperature. Neighbours are listed out to 3.27 Å, or to 1.22 times the nearest one's distance if that is more.", "known_errors": "Against measured intrinsic faults in eight fcc metals, three of them from compilations, the median error was 7% (11 mJ/m²) in r²SCAN, 9% in PBEsol and 21% in RPBE. Other stackings weren't checked, nor any hcp metal but Co. Cells half as long again moved 14 faults' energies by 1.2 mJ/m² (0.5%) on average, and at most by 9 (2.5%). A metal's expansion is an estimate, corrected by the finer mesh's stress and a guessed stiffness, and can differ by 0.05 Å from its relaxed structure's.", "fault_energy_mJ_per_m2": {"r2SCAN": -252, "PBEsol": -239, "RPBE": -222, "LDA": -244}, "agreement": "The methods agree on the sign. They span 30, or 13% of their mean size.", "at_the_fault_r2SCAN": {"energy_for_each_cell_of_the_plane_meV": -97.8, "area_of_that_cell_ang2": 6.21, "on_the_coarser_mesh_mJ_per_m2": -242, "expansion_along_the_normal_ang": -0.04, "before_relaxing_mJ_per_m2": -188, "layers_by_cubic_or_hexagonal_stacking": "cccchccccccchccc", "nearest_inequivalent_atoms": [{"element": "Ru", "height_ang": -4.36, "stacking": "cubic", "neighbours_ang": "3 Ru at 2.661, 6 Ru at 2.677, 3 Ru at 2.709", "bader_charge_e": -0.01}, {"element": "Ru", "height_ang": -2.14, "stacking": "cubic", "neighbours_ang": "3 Ru at 2.638, 6 Ru at 2.677, 3 Ru at 2.709", "bader_charge_e": 0.0}, {"element": "Ru", "height_ang": 0.0, "stacking": "hexagonal", "neighbours_ang": "6 Ru at 2.638, 6 Ru at 2.677", "bader_charge_e": 0.01}]}, "perfect_crystal_r2SCAN": {"space_group": "Fm-3m (225)", "unstrained_cell_to_which_the_indices_refer": {"a_ang": 3.786, "b_ang": 3.786, "c_ang": 3.786, "alpha": 90.0, "beta": 90.0, "gamma": 90.0}, "bulk_modulus_at_fixed_shape_and_sites_GPa": 332, "atoms": [{"element": "Ru", "neighbours_ang": "12 Ru at 2.677", "bader_charge_e": 0.0}]}, "structure_r2SCAN": {"space_group": "P6_3/mmc (194)", "cell_ang": [[2.677, 0.0, 0.0], [1.338, 2.318, 0.0], [0.0, 0.0, 34.883]], "atoms_ang": ["Ru 0.000 0.000 0.041", "Ru 2.677 1.545 2.232", "Ru 1.338 0.773 4.399", "Ru 0.000 0.000 6.624", "Ru 2.677 1.545 8.762", "Ru 0.000 0.000 10.899", "Ru 1.338 0.773 13.125", "Ru 2.677 1.545 15.291", "Ru 0.000 0.000 17.482", "Ru 1.338 0.773 19.674", "Ru 2.677 1.545 21.840", "Ru 0.000 0.000 24.066", "Ru 1.338 0.773 26.203", "Ru 0.000 0.000 28.341", "Ru 2.677 1.545 30.566", "Ru 1.338 0.773 32.732"]}, "run_times": ["r²SCAN relaxation of the perfect crystal, in the DFT code (1 atoms): 14 s on 8 vCPUs (AMD EPYC).", "r²SCAN relaxation of a fault, with single points of it and of the perfect crystal, in the DFT code (16 atoms): 452 s on 16 vCPUs (AMD EPYC).", "PBEsol search for the perfect crystal's volume, in the DFT code (1 atoms): 8 s on 8 vCPUs (AMD EPYC).", "PBEsol single points on r²SCAN's structures, in the DFT code (16 atoms): 123 s on 16 vCPUs (AMD EPYC).", "RPBE search for the perfect crystal's volume, in the DFT code (1 atoms): 7 s on 8 vCPUs (AMD EPYC).", "RPBE single points on r²SCAN's structures, in the DFT code (16 atoms): 191 s on 16 vCPUs (AMD EPYC).", "LDA search for the perfect crystal's volume, in the DFT code (1 atoms): 4 s on 8 vCPUs (AMD EPYC).", "LDA single points on r²SCAN's structures, in the DFT code (16 atoms): 108 s on 16 vCPUs (AMD EPYC)."]}